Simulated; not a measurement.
{"formula": "Ti3O5F", "space_group": "P-1", "property": "electronic permittivity and Born charges", "method": {"name": "HSE06 perturbation theory, with the ions held, on the structure from r²SCAN+U (U = 1.4 eV on Ti), in its magnetic order", "program": "dft", "known_error": "In our tests of HSE06 on 15 magnetic insulators, beside four in which it gave no value or didn't finish, the electronic permittivity was typically 6% from the measured one, and no crystal's mean error was much over 10%, except in two compounds of Eu, whose values were 20 and 51% too high."}, "notes": ["The indices and the reflectance, at normal incidence, hold well below the gap and above the vibrations, and the polarisability is by Clausius and Mossotti's relation. A single permittivity is a mean over directions, and the single index and the reflectance follow from the mean electronic permittivity. The principal indices are listed lowest first, and the birefringence is their spread.", "Tensors have x along a and y in the plane of a and b, and a Born tensor is that of the atom at its site's listed position, with a row for each direction of the field. An element's sites are numbered in the structure's order.", "The structure's stability wasn't tested in HSE06.", "The remaining notes are on the crystal's structure and ground state.", "The crystal's structure is within 0.1 Å of space group C2/m.", "r²SCAN+U can choose the wrong magnetic order, or give one to a crystal that really has none.", "A U can give moments to a compound with one d electron that really has none, as it does the metal SrVO₃, and VO₂, whose ions really pair.", "With a U, an order of the d orbitals can distort a crystal far more than it really does."], "caution": "Some of these results are doubtful; see the notes after them.", "structure": {"cell": {"a": 5.543, "b": 5.564, "c": 7.338, "alpha": 71.07, "beta": 70.71, "gamma": 70.85}, "sites": [["Ti", "1a", 0, 0, 0], ["Ti", "1b", 0, 0, 0.5], ["Ti", "2i", 0.3256, 0.329, 0.1569], ["Ti", "2i", 0.3528, 0.3539, 0.6772], ["O", "2i", 0.0266, 0.6246, 0.677], ["O", "2i", 0.2437, 0.2372, 0.9602], ["O", "2i", 0.3029, 0.6944, 0.0007], ["O", "2i", 0.3641, 0.9751, 0.3276], ["O", "2i", 0.435, 0.4325, 0.3747], ["F", "2i", 0.1135, 0.1072, 0.6953]], "relaxed_in": "r²SCAN+U (U = 1.4 eV on Ti)", "starting_structure": "a calculated one from the Alexandria database"}, "values": {"electronic_permittivity": 5.16, "refractive_index": 2.27, "principal_refractive_indices": [2.088, 2.308, 2.408], "birefringence": 0.32, "reflectance_below_the_gap": 0.151, "electronic_polarisability_Å3_per_formula_unit": 13.6, "electronic_permittivity_tensor": [[5.13, -0.22, -0.59], [-0.22, 5.13, -0.37], [-0.59, -0.37, 5.23]], "born_charges_e": [{"site": "Ti1", "mean": 4.13, "tensor": [[4.45, -1.08, -0.19], [-0.99, 5.37, -0.16], [-0.26, -0.24, 2.58]]}, {"site": "Ti2", "mean": 3.91, "tensor": [[4.06, -0.12, -0.74], [-0.15, 3.27, 0.04], [-1.22, -0.19, 4.41]]}, {"site": "Ti3", "mean": 5.96, "tensor": [[6.04, 0.54, -0.78], [0.41, 5.51, -0.35], [-0.23, -0.11, 6.34]]}, {"site": "Ti4", "mean": 5.68, "tensor": [[5.37, -1.05, -0.78], [-1.08, 5.64, -0.42], [-1.1, -0.54, 6.02]]}, {"site": "O1", "mean": -2.89, "tensor": [[-3.57, 1.67, 1.07], [1.57, -2.85, 0], [1.15, 0.03, -2.26]]}, {"site": "O2", "mean": -2.79, "tensor": [[-2.45, -0.84, -0.49], [-0.91, -1.93, -0.32], [-0.56, -0.39, -4.0]]}, {"site": "O3", "mean": -2.98, "tensor": [[-3.11, 0.77, 1.01], [0.86, -3.71, 0.66], [0.74, 0.57, -2.1]]}, {"site": "O4", "mean": -2.96, "tensor": [[-2.32, 1.04, 0.62], [1.09, -4.04, 0.76], [0.76, 0.75, -2.5]]}, {"site": "O5", "mean": -2.62, "tensor": [[-2.77, -1.11, -0.07], [-0.92, -1.82, -0.16], [0.16, 0.1, -3.27]]}, {"site": "F", "mean": -1.42, "tensor": [[-1.44, -0.42, -0.12], [-0.45, -1.11, -0.11], [-0.18, -0.18, -1.72]]}]}, "ground_state": {"method": "r²SCAN+U", "program": "dft", "energy_above_hull_meV_per_atom": 20, "magnetic_order": "ferromagnetic", "kind_of_order_is_decided_in_this_method": false}, "notes_on_the_results": {"notes": ["Where the gap without exact exchange is narrow or closed, as it is here, HSE06's electronic permittivity can be far off.", "The remaining notes are on the crystal's structure and ground state.", "The crystal's relaxation began in space group C2/m with 18 atoms in the primitive cell, and didn't keep that symmetry.", "The crystal lies 20 meV per atom above another structure of this formula, one built by analogy with a form of V₃O₅F, in space group Pmn2_1.", "The magnetic order is undecided, since the lowest states are too close to rank with confidence.", "The gap depends on the order: in r²SCAN+U and on the same k-points, another state, with opposed spins and no net moment, has a gap that is 0.15 eV wider."]}, "run_times": {"this_property": ["HSE06 single point (18 atoms, 48 k-points, spin-polarised): 6.9 min on 16 vCPUs (AMD EPYC).", "HSE06 DFPT permittivity and Born charges with their ground state (18 atoms, 48 k-points, further k-points of its own for the field's response, spin-polarised): 7.4 min on 32 vCPUs (AMD EPYC).", "Together these used 5.8 vCPU-hours."]}}